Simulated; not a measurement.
{"formula": "ZnCr2S4", "space_group": "Fd-3m", "property": "the elastic constants, and the bulk, shear and Young's moduli", "method": {"name": "small strains, starting from the crystal as relaxed in rVV10", "program": "VASP 6.6.1", "run_in": "rVV10", "as_run": ["VASP strained the relaxed crystal, in rVV10."], "in_general": "The cell is strained slightly along each independent direction, its atoms are relaxed, and the elastic constants are read from the stresses, in the ground state's own method and magnetic order. The moduli are Hill's means for a dense polycrystal at 0 K. They say how a perfect crystal gives at first, and nothing of when it yields or breaks. Our DFT code, VASP or ABINIT gives the forces and stresses, and our own scripts fit the constants to them. Outside our DFT code they also relax the atoms, and they correct VASP's stress for its cutoff."}, "notes": ["VASP strained the relaxed crystal, in rVV10."], "structure": {"origin_choice": 2, "cell": {"a": 10.061}, "sites": [["Zn", "8a", 0.125, 0.125, 0.125], ["Cr", "16d", 0.5, 0.5, 0.5], ["S", "32e", 0.2598, 0.2598, 0.2598]], "relaxed_in": "rVV10", "starting_structure": "a measured one from the Crystallography Open Database"}, "values": {"bulk_modulus_in_GPa": 88, "shear_modulus_in_GPa": 40, "Young's_modulus_in_GPa": 104}, "notes_on_the_results": {"notes": ["Elastic constants in GPa (atoms relaxed under strains of about 1%, averaged over magnetic domains): C₁₁ = 131, C₁₂ = 66.7, C₄₄ = 46.2.", "A polycrystal, by Hill's mean: bulk modulus 88.0 GPa, shear modulus 39.8 GPa, Young's modulus 104 GPa, Poisson's ratio 0.30."]}, "run_times": {"this_calculation": ["The learned potential PET-OMat, finite-difference Hessian to precondition DFT's relaxation, 5 runs (28 atoms): 9 to 11 s each on 4 vCPUs (Intel Xeon), summing to 51 s.", "VASP, rVV10 relaxation in a fixed cell for the elastic constants, 5 runs (28 atoms, 96 k-points, spin-polarised): from 14 min (2 steps) to 40 min (5 steps) on 32 vCPUs, summing to 2.3 h.", "Together these used 75 vCPU-hours."]}}